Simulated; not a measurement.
{"formula": "YCuMgSe3", "space_group": "P2_1/m", "property": "orbital make-up of the electronic states", "method": {"name": "r²SCAN, with Löwdin's projections of the states", "program": "our DFT code", "known_error": "In our tests on 61 crystals, our DFT code and VASP agreed within 0.05 eV on a centre and 1 point on a share nine times in ten, but another choice of orbitals often changes a share by 10 to 60% of itself, and typically moves a centre by 0.1 eV, or by 0.3 for an early metal's d and 0.7 for a metal's p."}, "notes": ["Our DFT code projects the states on free atoms' orbitals, made orthogonal by Löwdin's method, and our own script averages over energy, so counts and shares are approximate.", "A shell's centre is the mean energy of the middle 80% of its filled states, over all its element's atoms, and its marks are the means around their 10% and 90% points. Its count includes its share of the bonds, so a formally empty shell has one too.", "Energies are from the valence-band top, and states are counted down to −12 eV, or −17 for Y 4d and Se 4p. A shell may have gaps between its marks, so its centre is a mean and needn't be a level. Weight in a distant band can pull a mark far out, and the centre too.", "The shares of the highest filled and the lowest empty state are means over any states that are degenerate with them. Those within 0.3 eV can differ, since a flatter band nearby can outweigh that state.", "The rest of the states lies in shells that aren't named, such as most elements' outer s, or in no orbital, as between the atoms. Most metals' empty p shells aren't projected on, so their neighbours' counts and shares take in part of that weight.", "The d shell of Y is wide enough to take in part of the neighbours' states, so its weight in the filled states can be too high.", "These states are calculated without spin–orbit coupling, which would split Se 4p.", "The remaining notes are on the crystal's structure and ground state.", "r²SCAN puts Cu's and Ag's filled d levels too high, so such a compound's gap is typically 0.6 to 1.1 eV too narrow, and can close."], "values": {"filled_shells": {"Y 4d": {"electrons_per_atom": 1.8, "centre_eV": null, "lower_mark_eV": null, "upper_mark_eV": -1.1}, "Cu 3d": {"electrons_per_atom": 9.8, "centre_eV": -2.26, "lower_mark_eV": -3.8, "upper_mark_eV": -0.9}, "Se 4p": {"electrons_per_atom": 5.0, "centre_eV": -3.02, "lower_mark_eV": -5.0, "upper_mark_eV": -1.0}}, "shares_within_0.3_eV_of_the_valence_band_top_percent": {"Se 4p": 53, "Cu 3d": 38, "Y 4d": 7, "the rest": 2}, "shares_within_0.3_eV_of_the_conduction_band_bottom_percent": {"Y 4d": 67, "Se 4p": 11, "Cu 3d": 2, "the rest": 20}, "shares_of_the_highest_filled_state_percent": {"Se 4p": 58, "Cu 3d": 34, "Y 4d": 7, "the rest": 1}, "shares_of_the_lowest_empty_state_percent": {"Y 4d": 68, "Se 4p": 8, "Cu 3d": 2, "the rest": 22}}, "structure": {"cell": {"a": 7.86, "b": 3.864, "c": 8.672, "beta": 102.26}, "sites": [["Y", "2e", 0.185, 0.25, 0.2451], ["Cu", "2e", 0.0768, 0.25, 0.5764], ["Mg", "2e", 0.6618, 0.25, 0.1612], ["Se", "2e", 0.0919, 0.25, 0.8615], ["Se", "2e", 0.5824, 0.25, 0.8463], ["Se", "2e", 0.7506, 0.25, 0.4873]], "relaxed_in": "r²SCAN", "starting_structure": "a calculated one from the Alexandria database"}, "ground_state": {"method": "r²SCAN", "program": "our DFT code", "energy_above_hull_meV_per_atom": 24, "magnetic_order": "none"}, "notes_on_the_results": {"notes": ["Part of Y 4d lies far down, among the s bands, which pull its lower mark down to −11.6 eV, and can pull its centre too, which comes out at −3.76 eV, so neither is given as a value."]}, "run_times": {"this_property": ["Our DFT code, r²SCAN single point with density of states (12 atoms, 84 k-points, 784-point k-mesh for the density of states): 28 s on 16 vCPUs (AMD EPYC)."]}}